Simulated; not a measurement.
{"formula": "SnNb2O6", "space_group": "C2/c", "property": "a calculation that gave no result", "of": {"calculation": "a search for hops corrected by DFT", "settings": {"ion": "Sn", "by": "interstitial", "directions": 1}}, "method": {"name": "a search for hops corrected by DFT, for the crystal as relaxed in r²SCAN", "program": "UPET 0.3.1, and the DFT code"}, "notes": ["The remaining notes are on the crystal's structure and ground state.", "The gap in r²SCAN is typically 20 to 30% too narrow, by our tests."], "structure": {"cell": {"a": 17.168, "b": 4.892, "c": 5.586, "beta": 91.39}, "sites": [["Sn", "4e", 0, 0.2273, 0.25], ["Nb", "8f", 0.1699, 0.2407, 0.6749], ["O", "8f", 0.0729, 0.0804, 0.5929], ["O", "8f", 0.1435, 0.4602, 0.9269], ["O", "8f", 0.2191, 0.0609, 0.3508]], "relaxed_in": "r²SCAN", "starting_structure": "a measured one from the Crystallography Open Database"}, "ground_state": {"method": "r²SCAN", "program": "dft", "energy_above_hull_meV_per_atom": 0, "magnetic_order": "none"}, "notes_on_the_results": {"notes": ["No barrier is given for interstitial Sn, since one candidate hop's saddle wasn't reached or wasn't sought, and the learned potential's rough energy halfway along it leaves open that this hop gives a lower path. The search ran in the learned potential PET-MAD, in a supercell of 108 atoms that repeats every 11.2 Å, with the crystal's lattice held. The interstitial is made by adding Sn²⁺, against a uniform background charge. As the potential relaxes it, without DFT, the interstitial is a pair of Sn atoms 2.86 Å apart that share one Sn site. Energies are counted from the interstitial's lowest form, and the potential's values, with the same correction for the cell's size, are in brackets. Those, and the lengths of the hops, come from structures that the potential relaxed and DFT didn't. The hop calculated in r²SCAN is one in which 3 atoms move together, by 2.11, 1.46 and 1.46 Å, with its saddle at 0.94 eV (1.09). The potential's own energies, on structures that it relaxed and DFT didn't, give 1.09 eV. Taken as they stand, DFT's give a path along c at 0.94 eV, which includes +0.12 eV for the cell's size, from structures that the potential relaxed and DFT didn't. That figure fails a check, so it may be far off, and doesn't count as a value. In the supercell the potential has 0.97 eV for the saddle that limits its own easiest path, and on the same structures, with no atom moved, a second potential, PET-OMat, has 0.72 eV."]}, "run_times": {"this_calculation": ["The learned potential PET-MAD, relaxations and nudged elastic bands for an interstitial's hops (109 atoms, at least 3 paths, minima and saddles relaxed again with 325 atoms): 17 min on 16 vCPUs (Intel Xeon).", "The learned potential PET-MAD, finite-difference Hessian to precondition DFT's steps, 2 runs (109 atoms): 98 to 99 s each on 4 vCPUs (Intel Xeon).", "r²SCAN single point, 11 runs (109 atoms, 1 k-point, charged cell): 59 s to 2.8 min each on 4 vCPUs (AMD EPYC), summing to 19 min.", "Together these used 6.1 vCPU-hours."]}}